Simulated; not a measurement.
{"material": "amorphous Zr₀.₈Sr₀.₂O₁.₁N₀.₄₇ on GaN", "family": "amorphous insulators on GaN and silicon carbide", "design": {"channel": "GaN", "host": "Zr", "guest": "Sr", "share": 0.2, "nitrogen": 0.3}, "what": "one cell of amorphous Zr₀.₈Sr₀.₂O₁.₁N₀.₄₇", "formula": "Sr8Zr32N18O45", "method": "Quenched from the melt with the learned potential PET-MAD, which also gave the vibrations, and relaxed with its cell in r²SCAN (our DFT code). The gap with vibrations is from one snapshot, so its difference from the gap at rest is noisy. A gap is at Γ. It passes over one filled level for every 20 anions, and up to as many empty ones that are spread over fewer than ten atoms. The optical permittivity is from r²SCAN in VASP.", "check_against_measurements": {"summary": "Barriers for holes were compared with 18 photoemission values from three groups, mostly of simple oxides on GaN. A change of insulator within one group's values was 0.63 eV off, against 1.03 eV for predicting no change, but among the metal oxides alone it was hardly better than predicting no change. Barriers for electrons failed the same check (1.6 eV off, no better than no change), and oxynitrides, the interface's own dipole and the other properties are unchecked.", "properties": {"barrier for holes": {"bar": "missed, with an error in a change of 0.63 eV, where 0.5 was allowed and predicting no change gives 1.03", "least_change_taken_as_resolved": "0.65 eV"}}, "failed": {"barrier for electrons": "an error in a change of 1.63 eV, against a bar of 0.50 and 1.60 for predicting no change"}}, "known_limit": "Against 12 measured cases on GaN and SiC, ten of this method's conduction edges were within about 0.8 eV, as often high as low. MgO's was about 3 eV too low, and that of an oxide of Al and Ti 1.5 eV too high. So a change in the barrier for electrons between insulators was no better than predicting none.", "caveats": ["By our own rule, a cell is partly crystallised if its cations' strongest Bragg peak is over half a perfect crystal's. Glassy ones have 0.15 to 0.4 of it, and some lie between.", "The hybrid's gaps of these glasses can miss those of real films by about 2 eV either way. Silica's is 9.9 eV against a measured 8.9 (Afanas'ev and Stesmans, 2000), and MgO's barriers on GaN are 2.3 eV for holes and 0.1 for electrons, against a measured 1.2 and 2.8 (Supardan and colleagues, 2019)."], "quench_ps": 13.8, "partly_crystallised": false, "density_g_cm3": 5.213, "optical_permittivity_zz": 5.125, "gap_ev": {"r2scan": 3.17, "hse06": 3.995, "dielectric_dependent_pbe0": 4.301, "dielectric_dependent_pbe0_with_vibrations": 4.007}, "cations": {"Sr": {"anions_around": 7.0, "median_bond_angstrom": 2.638}, "Zr": {"anions_around": 6.0, "median_bond_angstrom": 2.149}}, "largest_force_left_ev_angstrom": 0.019, "structure_from_learned_potential": {"lattice_angstrom": [[11.404, 0.0, 0.0], [0.0, 11.404, 0.0], [0.0, 0.0, 11.404]], "sites_fractional": [["O", 0.449, 0.9496, 0.5581], ["O", 0.4554, 0.3121, 0.8501], ["Zr", 0.807, 0.5629, 0.6008], ["O", 0.4807, 0.0701, 0.3411], ["Zr", 0.1284, 0.249, 0.2752], ["Zr", 0.4539, 0.8446, 0.219], ["N", 0.962, 0.079, 0.6084], ["Zr", 0.6045, 0.3678, 0.1591], ["O", 0.7962, 0.5599, 0.0442], ["N", 0.2155, 0.1216, 0.1603], ["Zr", 0.3559, 0.9625, 0.9686], ["O", 0.6751, 0.5181, 0.2344], ["Zr", 0.3173, 0.5738, 0.6707], ["O", 0.9477, 0.7636, 0.0114], ["N", 0.4346, 0.5702, 0.8178], ["Sr", 0.8567, 0.169, 0.1494], ["Zr", 0.3638, 0.0997, 0.4832], ["Zr", 0.1409, 0.1401, 0.9958], ["N", 0.298, 0.2248, 0.3629], ["Zr", 0.8515, 0.6657, 0.9032], ["O", 0.641, 0.8466, 0.7138], ["Zr", 0.1379, 0.0333, 0.6187], ["Zr", 0.8794, 0.2428, 0.646], ["Sr", 0.8093, 0.3663, 0.9068], ["O", 0.1967, 0.8798, 0.6808], ["O", 0.7018, 0.2764, 0.0605], ["O", 0.3826, 0.499, 0.393], ["O", 0.9699, 0.1222, 0.9708], ["N", 0.918, 0.3935, 0.5526], ["N", 0.7943, 0.9926, 0.8334], ["Zr", 0.8815, 0.5515, 0.2051], ["N", 0.7209, 0.9917, 0.5338], ["N", 0.8759, 0.5554, 0.3969], ["Sr", 0.5748, 0.4062, 0.6953], ["N", 0.6108, 0.8386, 0.1216], ["O", 0.7529, 0.7261, 0.5337], ["O", 0.7973, 0.2093, 0.4732], ["O", 0.5527, 0.4965, 0.0325], ["O", 0.919, 0.9056, 0.326], ["N", 0.1453, 0.4128, 0.3563], ["Zr", 0.3052, 0.2606, 0.7769], ["Zr", 0.5049, 0.7375, 0.7947], ["Zr", 0.6015, 0.8544, 0.5352], ["Sr", 0.5596, 0.605, 0.3936], ["N", 0.2809, 0.1127, 0.8796], ["O", 0.3759, 0.404, 0.6325], ["O", 0.1691, 0.4458, 0.5956], ["Zr", 0.7498, 0.8935, 0.2238], ["O", 0.5154, 0.186, 0.5519], ["Zr", 0.8884, 0.0433, 0.4421], ["Zr", 0.4013, 0.4568, 0.949], ["O", 0.6766, 0.4665, 0.5162], ["O", 0.4403, 0.0133, 0.1205], ["O", 0.4758, 0.6675, 0.195], ["O", 0.4372, 0.3088, 0.1283], ["O", 0.3663, 0.8123, 0.8723], ["N", 0.4442, 0.7122, 0.6159], ["O", 0.967, 0.8505, 0.55], ["Zr", 0.067, 0.7482, 0.6737], ["Sr", 0.1724, 0.7359, 0.9665], ["O", 0.7678, 0.5382, 0.7692], ["O", 0.5875, 0.8293, 0.3597], ["O", 0.2664, 0.5337, 0.0456], ["Sr", 0.5964, 0.0922, 0.7361], ["N", 0.2166, 0.987, 0.4701], ["O", 0.6355, 0.2904, 0.3249], ["Zr", 0.3105, 0.8214, 0.5278], ["O", 0.8052, 0.7209, 0.2435], ["Sr", 0.2596, 0.6066, 0.2552], ["Zr", 0.9398, 0.9423, 0.9445], ["O", 0.3326, 0.7996, 0.3543], ["Zr", 0.0569, 0.4602, 0.7354], ["O", 0.1719, 0.6227, 0.7738], ["O", 0.0017, 0.1419, 0.3316], ["O", 0.8699, 0.3743, 0.2406], ["O", 0.3016, 0.8367, 0.113], ["Zr", 0.3844, 0.1601, 0.2058], ["O", 0.9774, 0.3085, 0.7783], ["N", 0.9815, 0.5997, 0.6276], ["Zr", 0.795, 0.3827, 0.4036], ["N", 0.9397, 0.8003, 0.7899], ["Zr", 0.049, 0.5218, 0.4645], ["O", 0.7295, 0.2615, 0.7315], ["O", 0.0455, 0.5581, 0.1403], ["O", 0.9882, 0.5193, 0.9], ["O", 0.1278, 0.9531, 0.9831], ["O", 0.7453, 0.0577, 0.3024], ["Zr", 0.6714, 0.9081, 0.9593], ["Zr", 0.8236, 0.9049, 0.6864], ["Zr", 0.2923, 0.3781, 0.4644], ["Zr", 0.1124, 0.4505, 0.0148], ["O", 0.063, 0.6866, 0.3657], ["Sr", 0.1434, 0.9214, 0.2594], ["O", 0.2555, 0.1739, 0.6191], ["O", 0.5223, 0.9832, 0.9009], ["N", 0.2071, 0.3796, 0.8628], ["O", 0.0798, 0.3007, 0.1001], ["Zr", 0.6315, 0.6519, 0.0973], ["Zr", 0.6312, 0.1381, 0.421], ["O", 0.2102, 0.6751, 0.5502], ["Zr", 0.9047, 0.7448, 0.4095], ["N", 0.8134, 0.9575, 0.0743], ["N", 0.6689, 0.7261, 0.9214]]}, "structure_after_r2scan": {"lattice_angstrom": [[11.12, 0.049, -0.089], [0.049, 11.547, 0.119], [-0.089, 0.119, 11.394]], "sites_fractional": [["O", 0.4488, 0.952, 0.5562], ["O", 0.4632, 0.3043, 0.8511], ["Zr", 0.8009, 0.5604, 0.6001], ["O", 0.4838, 0.0757, 0.3354], ["Zr", 0.1214, 0.2516, 0.2672], ["Zr", 0.447, 0.8452, 0.2161], ["N", 0.9778, 0.0726, 0.6233], ["Zr", 0.6094, 0.3718, 0.1619], ["O", 0.8004, 0.5613, 0.0489], ["N", 0.2123, 0.1366, 0.1389], ["Zr", 0.3392, 0.9595, 0.9618], ["O", 0.6763, 0.518, 0.2397], ["Zr", 0.321, 0.5729, 0.6575], ["O", 0.9501, 0.7651, 0.0129], ["N", 0.4358, 0.5636, 0.8127], ["Sr", 0.8552, 0.1651, 0.1526], ["Zr", 0.3634, 0.1017, 0.4754], ["Zr", 0.1345, 0.1624, 0.973], ["N", 0.2971, 0.2269, 0.3487], ["Zr", 0.8501, 0.6668, 0.907], ["O", 0.6475, 0.8375, 0.7137], ["Zr", 0.1588, 0.0446, 0.6508], ["Zr", 0.8892, 0.2362, 0.6557], ["Sr", 0.8171, 0.3647, 0.9108], ["O", 0.2001, 0.8746, 0.6854], ["O", 0.7048, 0.2821, 0.0616], ["O", 0.3682, 0.508, 0.4174], ["O", 0.9648, 0.1224, 0.9722], ["N", 0.9209, 0.3956, 0.5727], ["N", 0.7904, 0.9924, 0.8372], ["Zr", 0.8872, 0.5471, 0.2113], ["N", 0.7262, 0.9886, 0.5372], ["N", 0.875, 0.55, 0.4005], ["Sr", 0.5816, 0.4031, 0.7007], ["N", 0.6052, 0.8391, 0.1207], ["O", 0.7401, 0.7148, 0.5216], ["O", 0.8127, 0.2035, 0.4787], ["O", 0.5536, 0.5024, 0.0367], ["O", 0.9209, 0.8994, 0.3261], ["N", 0.1347, 0.4051, 0.3632], ["Zr", 0.3105, 0.2679, 0.7676], ["Zr", 0.5072, 0.7281, 0.7966], ["Zr", 0.598, 0.8516, 0.536], ["Sr", 0.5573, 0.605, 0.398], ["N", 0.2578, 0.1056, 0.8343], ["O", 0.3798, 0.4013, 0.6355], ["O", 0.1709, 0.4484, 0.5992], ["Zr", 0.7474, 0.8945, 0.2262], ["O", 0.5193, 0.1832, 0.5488], ["Zr", 0.9031, 0.0313, 0.452], ["Zr", 0.4035, 0.449, 0.9511], ["O", 0.675, 0.4583, 0.5161], ["O", 0.4261, 0.0107, 0.116], ["O", 0.4735, 0.6688, 0.2021], ["O", 0.4393, 0.3135, 0.1204], ["O", 0.3712, 0.8093, 0.8765], ["N", 0.4481, 0.7146, 0.6125], ["O", 0.9544, 0.8512, 0.5464], ["Zr", 0.0667, 0.7503, 0.6722], ["Sr", 0.172, 0.7301, 0.9599], ["O", 0.7654, 0.539, 0.7705], ["O", 0.5838, 0.8353, 0.3596], ["O", 0.2723, 0.5343, 0.0434], ["Sr", 0.5937, 0.0977, 0.7385], ["N", 0.2154, 0.994, 0.485], ["O", 0.6446, 0.2886, 0.3259], ["Zr", 0.3046, 0.83, 0.5271], ["O", 0.7985, 0.7186, 0.2423], ["Sr", 0.2568, 0.6116, 0.2534], ["Zr", 0.9408, 0.9428, 0.9478], ["O", 0.3205, 0.8116, 0.3511], ["Zr", 0.0474, 0.4632, 0.7277], ["O", 0.1732, 0.6158, 0.7663], ["O", 0.0106, 0.1299, 0.3283], ["O", 0.8755, 0.372, 0.2472], ["O", 0.2924, 0.8321, 0.1081], ["Zr", 0.384, 0.1635, 0.1953], ["O", 0.9912, 0.3033, 0.7867], ["N", 0.9766, 0.6069, 0.6205], ["Zr", 0.801, 0.3775, 0.4112], ["N", 0.9433, 0.8001, 0.7926], ["Zr", 0.0559, 0.5299, 0.465], ["O", 0.7372, 0.2565, 0.7391], ["O", 0.0518, 0.557, 0.1418], ["O", 0.9896, 0.5221, 0.8957], ["O", 0.134, 0.9587, 0.9701], ["O", 0.7519, 0.0544, 0.3061], ["Zr", 0.6637, 0.9097, 0.9603], ["Zr", 0.8221, 0.9059, 0.6929], ["Zr", 0.2874, 0.3677, 0.4686], ["Zr", 0.114, 0.4528, 0.0133], ["O", 0.0576, 0.6819, 0.3581], ["Sr", 0.1402, 0.9311, 0.2565], ["O", 0.2606, 0.1974, 0.5995], ["O", 0.5139, 0.9919, 0.9003], ["N", 0.2153, 0.3608, 0.8838], ["O", 0.061, 0.3065, 0.091], ["Zr", 0.6334, 0.6541, 0.1056], ["Zr", 0.639, 0.1353, 0.4221], ["O", 0.2046, 0.6805, 0.5447], ["Zr", 0.8972, 0.7406, 0.4095], ["N", 0.8109, 0.9587, 0.0764], ["N", 0.6679, 0.7274, 0.9261]]}, "run_times": ["r²SCAN and HSE06 on the channel's crystal in our DFT code (4 atoms): 11 s on 16 vCPUs (Intel Xeon).", "melt, quench and vibrations of the glass with PET-MAD, 6 runs (103 atoms): 881 to 2,133 s each on 4 vCPUs (AMD EPYC, Intel Xeon).", "r²SCAN relaxation of the glass in our DFT code, 6 runs (103 atoms): 178 to 1,825 s each on 16 vCPUs (AMD EPYC).", "levels of the glass in our DFT code, once with HSE06 and twice with dielectric-dependent PBE0, 6 runs (103 atoms): 225 to 472 s each on 16 vCPUs (AMD EPYC, Intel Xeon).", "melt and quench of the insulator on the channel with PET-MAD, 10 runs (284 atoms): 1,249 to 4,501 s each on 16 vCPUs (AMD EPYC).", "r²SCAN relaxation of the stack in our DFT code, 10 runs (374 atoms): 366 to 1,311 s each on 16 vCPUs (AMD EPYC, Intel Xeon)."]}